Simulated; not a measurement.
{"formula": "Ba2In4Ga3Ge", "space_group": "P-4m2", "property": "optical response and colour of a metal", "method": {"name": "r²SCAN", "program": "dft", "known_error": "In our tests on 21 metals, its reflectance near 633 nm missed the measured one by 4 percentage points in the median, but by 19 to 28 in copper, TiN and AuAl₂, and in an earlier test by 38 in VN."}, "notes": ["The spectrum is that of independent particles, without local fields or spin–orbit coupling. The free electrons' damping isn't calculated, but taken as 0.1 eV. The transitions between bands are smeared by 0.1 eV, and their lifetimes, which would smooth peaks and dips, are left out.", "A reflectance is a flat surface's at normal incidence, and the colour is that of its mirror reflection in daylight. They and ε are means over polarisations. The film is free-standing and has that mean ε, and the sunlight is AM1.5G. The sphere is far smaller than the wavelength, and a value for a range is a mean over photon energy. The dip is the lowest clear local minimum from 390 to 750 nm, and its place is only rough.", "The lowest plasmon is taken as the first energy at which ε₁ rises through zero with an ε₂ under 2, or under 5 if that zero is sharp. The strongest peak of energy loss can lie far higher. Over 8 eV ε₁ often grazes zero, so the plasmon can be many eV wide, and another zero could have counted. Its energy hasn't been tested against measurement."], "structure": {"cell": {"a": 4.874, "c": 11.151}, "sites": [["Ba", "2g", 0, 0.5, 0.2572], ["In", "1a", 0, 0, 0], ["In", "1b", 0.5, 0.5, 0], ["In", "2g", 0, 0.5, 0.6252], ["Ga", "1c", 0.5, 0.5, 0.5], ["Ga", "2g", 0, 0.5, 0.8682], ["Ge", "1d", 0, 0, 0.5]], "relaxed_in": "r²SCAN", "starting_structure": "a calculated one from the Alexandria database"}, "values": {"unscreened_plasma_energy_of_free_electrons_eV": 4.42, "least_unscreened_plasma_energy_over_polarisations_eV": 2.06, "polarisation_of_plasmon_and_onset": "across c", "lowest_plasmon_eV": 11.18, "interband_onset_eV": null, "reflectance_percent": {"450 nm": 61, "550 nm": 58, "633 nm": 59, "650 nm": 58}, "permittivity_at_633_nm": {"ε1": -1.4, "ε2": 25}, "dip_in_reflectance": {"wavelength_nm": 660, "reflectance_percent": 58}, "interband_ε2": {"0.5 eV": 40, "0.75 eV": 32, "1 eV": 26, "1.25 eV": 28, "1.5 eV": 28, "2 eV": 24, "3 eV": 16, "5 eV": 4.7}, "plasmonic_quality_−ε1/ε2_at_633_nm": 0.06, "colour_CIELAB": {"L*": 81, "a*": 1, "b*": -2, "C*": 3}, "sunlight_absorbed_by_an_opaque_piece_percent": 38, "daylight_through_a_10_nm_film_percent": 19, "width_of_hyperbolic_range_eV": 0.0, "absorption_of_a_small_sphere_in_water_um2_per_um3": {"400 to 700 nm": 13, "700 to 1350 nm": 4.4}, "mean_interband_ε2_from_800_to_2500_nm": 30}, "ground_state": {"method": "r²SCAN", "program": "dft", "energy_above_hull_meV_per_atom": 40, "magnetic_order": "none"}, "notes_on_the_results": {"notes": ["The free electrons' plasma energy is 4.42 eV (5.2 across c and 2.1 along c). The plasmon is given for light polarised across c, where the crystal conducts best. With the transitions between bands, the lowest plasmon lies at 11.18 eV, where that polarisation's ε₁ rises through zero and ε₂, with the free electrons' part, is 0.32.", "For light polarised across c, the ε₂ of the transitions between bands is already over 1 at 0.3 eV, the lowest energy that is looked at, so no onset is given. A clear window, in which it stays under 1 just above the plasmon, is looked for only where the plasmon lies under 5 eV.", "At 633 nm, by axis, ε is −3.7 + 23i across c and 3.0 + 28i along c.", "The absorption of a small sphere of it in water has no strong, clear peak between 0.5 and 5 eV, but rises to 104 μm² per μm³ by 5 eV. The sphere's plasmon needs ε₁ near −3.5 and a small ε₂.", "From 0.64 eV to 2.30 eV, ε₁ is negative for one polarisation and positive for another, and that is the widest of several such stretches. But to count as hyperbolic it has to be larger in size than ε₂ in both, and no such range is 0.05 eV wide. Within that stretch it comes nearest at 0.80 eV, where ε is −34 + 44i across c and 12 + 15i along c."]}, "run_times": {"this_property": ["r²SCAN single point with independent-particle optics (10 atoms, 256 k-points, 128-point k-mesh for the optics, 147 bands, k·p interpolation between the k-points): 2.1 min on 4 vCPUs (AMD EPYC)."]}}